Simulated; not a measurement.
{"formula": "CaNi2O3(O2)", "space_group": "Pmmn", "property": "phonon spectrum", "method": {"name": "harmonic phonons by finite displacements in r²SCAN+U", "program": "The DFT code for the forces and phonopy 4.13 for the interpolation, with our own scripts for the force constants and sums", "known_error": "In our tests of r²SCAN on magnetic insulators, mostly with a U, the highest optical frequency at Γ, without any longitudinal shift, was typically 1% from the measured one and at worst 35% (17 crystals), and the entropy, which lacks the spins' part, up to 22% too low (4)."}, "notes": ["The force constants are from frozen waves at 8 distinct wavevectors, on a superlattice that is at least 7 Å across.", "Its magnetic state has less symmetry than its space group, as has any distortion that comes with it, which can split modes, and where it makes two kinds of one named point, the softer is listed.", "On a superlattice under 10 Å across the displacements may be off by 5% or more, since it has few of the long waves on which they rest.", "The sums over the modes are given whether or not the crystal survives to each temperature, and leave out anharmonicity, thermal expansion and the spins' part.", "An instability between the calculated wavevectors could be missed, as could a weak one to a uniform strain.", "The Debye temperature is that of a Debye spectrum with the same mean frequency, and can lie far from the usual one, which rests on the sound waves.", "The dispersion's lines are in the reciprocal axes of the conventional cell, and run from Γ up to the wave that doubles the primitive cell. A point with * is interpolated, which is least sure for the lowest branches, and can make a real mode imaginary. On a superlattice under 10 Å across, a low mode with * can be off by half or more, as one was in our test of HfVGe. The moments make some equivalent directions unlike. Each line is only one of those, and its indices don't say which. Without the LO–TO splitting, its longitudinal modes may be too low at ζ = 0, and any interpolated point is less sure.", "Wavevectors q are in the reciprocal axes of the conventional cell.", "The remaining notes are on the crystal's structure and ground state.", "In our tests on oxides, the gap in r²SCAN with a U missed measured ones by 0.5 eV on average, and was about as often too wide as too narrow.", "r²SCAN+U can choose the wrong magnetic order, or give one to a crystal that really has none.", "With a U, an order of the d orbitals can distort a crystal far more than it really does."], "caution": "Some of these results are doubtful; see the notes after them.", "values": {"has_imaginary_modes": false, "highest_frequency_cm-1": 837, "optical_frequencies_at_gamma_cm-1": [90, 94, 111, 127, 132, 159, 162, 208, 211, 229, 232, 253, 256, 257, 257, 264, 279, 285, 285, 300, 308, 331, 347, 358, 372, 425, 431, 442, 442, 491, 492, 513, 515, 527, 536, 540, 541, 564, 580, 594, 656, 675, 707, 837, 837], "frequencies_at_zone_boundary_cm-1": {"q = (0, 1/2, 0)": [37, 37, 62, 62, 97, 97, 152, 152, 169, 169, 176, 176, 245, 245, 249, 249, 257, 257, 259, 259, 298, 298, 305, 305, 339, 339, 366, 366, 428, 428, 442, 442, 491, 491, 515, 515, 534, 534, 550, 550, 563, 563, 635, 635, 711, 711, 837, 837], "q = (0, 0, 1/2)": [41, 58, 67, 106, 110, 128, 131, 136, 164, 183, 188, 217, 225, 230, 236, 256, 257, 261, 265, 279, 280, 285, 310, 310, 325, 352, 374, 380, 420, 431, 433, 484, 493, 493, 513, 515, 528, 540, 544, 545, 560, 584, 599, 650, 673, 706, 836, 837], "q = (1/2, 1/2, 1/2)": [78, 78, 90, 90, 139, 139, 169, 169, 198, 198, 213, 213, 258, 258, 277, 277, 300, 300, 308, 308, 311, 311, 327, 327, 362, 362, 367, 367, 405, 405, 406, 406, 514, 514, 537, 537, 553, 553, 567, 567, 580, 580, 607, 607, 685, 685, 833, 833], "q = (0, 1/2, 1/2)": [82, 82, 88, 88, 129, 129, 134, 134, 146, 146, 206, 206, 222, 222, 245, 245, 257, 257, 273, 273, 286, 286, 310, 310, 339, 339, 377, 377, 426, 426, 444, 444, 492, 492, 514, 514, 537, 537, 550, 550, 560, 560, 630, 630, 698, 698, 837, 837], "q = (1/2, 0, 1/2)": [88, 89, 100, 100, 140, 140, 141, 142, 206, 207, 233, 234, 249, 249, 283, 284, 288, 288, 302, 303, 313, 313, 324, 324, 358, 359, 372, 372, 398, 398, 425, 425, 515, 516, 533, 534, 545, 546, 566, 569, 576, 579, 615, 615, 684, 684, 833, 833], "q = (1/2, 0, 0)": [98, 98, 134, 134, 137, 137, 145, 145, 200, 201, 215, 216, 249, 249, 276, 276, 282, 282, 299, 299, 313, 314, 332, 333, 353, 354, 373, 374, 414, 415, 429, 430, 508, 510, 531, 532, 538, 538, 569, 572, 576, 579, 615, 615, 686, 686, 833, 833], "q = (1/2, 1/2, 0)": [99, 99, 117, 117, 143, 143, 145, 145, 214, 214, 214, 214, 240, 240, 277, 277, 281, 281, 299, 299, 313, 313, 346, 346, 360, 360, 365, 365, 407, 407, 427, 427, 509, 509, 522, 522, 558, 558, 571, 571, 579, 579, 607, 607, 687, 687, 833, 833]}, "dispersion_cm-1": {"(ζ, 0, 0)": {"ζ = 0": [0, 0, 0, 90, 94, 111, 127, 132, 159, 162, 208, 211, 229, 232, 253, 256, 257, 257, 264, 279, 285, 285, 300, 308, 331, 347, 358, 372, 425, 431, 442, 442, 491, 492, 513, 515, 527, 536, 540, 541, 564, 580, 594, 656, 675, 707, 837, 837], "ζ = 1/4*": [70, 75, 96, 116, 128, 137, 152, 157, 173, 188, 200, 206, 244, 247, 253, 271, 275, 279, 290, 291, 300, 302, 316, 323, 330, 344, 357, 364, 420, 425, 435, 437, 501, 522, 523, 530, 536, 540, 545, 549, 558, 576, 595, 642, 678, 699, 835, 835], "ζ = 1/2": [98, 98, 134, 134, 137, 137, 145, 145, 200, 201, 215, 216, 249, 249, 276, 276, 282, 282, 299, 299, 313, 314, 332, 333, 353, 354, 373, 374, 414, 415, 429, 430, 508, 510, 531, 532, 538, 538, 569, 572, 576, 579, 615, 615, 686, 686, 833, 833]}, "(0, ζ, 0)": {"ζ = 0": [0, 0, 0, 90, 94, 111, 127, 132, 159, 162, 208, 211, 229, 232, 253, 256, 257, 257, 264, 279, 285, 285, 300, 308, 331, 347, 358, 372, 425, 431, 442, 442, 491, 492, 513, 515, 527, 536, 540, 541, 564, 580, 594, 656, 675, 707, 837, 837], "ζ = 1/4*": [14, 31, 54, 64, 91, 124, 128, 140, 158, 167, 186, 210, 233, 236, 251, 254, 257, 257, 258, 271, 291, 295, 302, 307, 333, 350, 354, 373, 426, 430, 442, 442, 491, 492, 514, 515, 529, 536, 540, 553, 565, 567, 612, 649, 688, 714, 837, 837], "ζ = 1/2": [37, 37, 62, 62, 97, 97, 152, 152, 169, 169, 176, 176, 245, 245, 249, 249, 257, 257, 259, 259, 298, 298, 305, 305, 339, 339, 366, 366, 428, 428, 442, 442, 491, 491, 515, 515, 534, 534, 550, 550, 563, 563, 635, 635, 711, 711, 837, 837]}, "(0, 0, ζ)": {"ζ = 0": [0, 0, 0, 90, 94, 111, 127, 132, 159, 162, 208, 211, 229, 232, 253, 256, 257, 257, 264, 279, 285, 285, 300, 308, 331, 347, 358, 372, 425, 431, 442, 442, 491, 492, 513, 515, 527, 536, 540, 541, 564, 580, 594, 656, 675, 707, 837, 837], "ζ = 1/4*": [29, 38, 78, 90, 110, 122, 127, 128, 148, 161, 208, 216, 227, 231, 247, 256, 257, 258, 265, 274, 285, 287, 305, 309, 327, 349, 367, 377, 422, 431, 437, 462, 492, 493, 513, 515, 527, 538, 542, 545, 561, 582, 596, 652, 674, 706, 836, 837], "ζ = 1/2": [41, 58, 67, 106, 110, 128, 131, 136, 164, 183, 188, 217, 225, 230, 236, 256, 257, 261, 265, 279, 280, 285, 310, 310, 325, 352, 374, 380, 420, 431, 433, 484, 493, 493, 513, 515, 528, 540, 544, 545, 560, 584, 599, 650, 673, 706, 836, 837]}}, "density_of_states": {"bin_width_cm-1": 50, "percent_of_modes": [0, 6, 8, 7, 8, 14, 10, 5, 8, 2, 12, 8, 4, 3, 1, 0, 4]}, "mean_frequency_cm-1": 372, "mean_frequency_by_element_cm-1": {"Ca": 208, "Ni": 288, "O": 439}, "debye_temperature_of_the_mean_frequency_K": 714, "widest_gap_cm-1": 117, "branch_groups": [{"branches": 28, "range_cm-1": [0, 384], "kinetic_energy_percent": {"O": 45, "Ni": 35, "Ca": 20}}, {"branches": 4, "range_cm-1": [398, 483], "kinetic_energy_percent": {"O": 80, "Ni": 14}}, {"branches": 10, "range_cm-1": [491, 584], "kinetic_energy_percent": {"O": 93}}, {"branches": 2, "range_cm-1": [594, 656], "kinetic_energy_percent": {"O": 72, "Ni": 28}}, {"branches": 2, "range_cm-1": [673, 716], "kinetic_energy_percent": {"O": 80, "Ni": 20}}, {"branches": 2, "range_cm-1": [833, 837], "kinetic_energy_percent": {"O": 100}}], "zero_point_energy_meV_per_atom": 69.3, "vibrational_free_energy_meV_per_atom": {"50 K": 69, "100 K": 68, "200 K": 60, "298 K": 45, "600 K": -37, "1000 K": -200}, "vibrational_entropy_J_per_K_mol_atoms": {"50 K": 1.0, "100 K": 4.0, "200 K": 11.4, "298 K": 18.1, "600 K": 32.9, "1000 K": 45.0}, "isochoric_heat_capacity_J_per_K_mol_atoms": {"50 K": 2.3, "100 K": 7.0, "200 K": 14.6, "298 K": 18.8, "600 K": 23.0, "1000 K": 24.2}, "isochoric_specific_heat_at_298_K_J_per_g_K": 0.632, "mean_on_site_force_constant_N_per_m": {"Ca": 127, "Ni": 373, "O": 216}, "rms_displacement_along_one_axis_at_298_K_Å": {"Ca": 0.1, "Ni": 0.071, "O": 0.09}, "rms_displacement_along_one_axis_at_0_K_Å": {"Ca": 0.052, "Ni": 0.038, "O": 0.057}, "rms_displacement_by_axis_at_298_K_Å": {"Ca": {"a": 0.075, "b": 0.126, "c": 0.093}, "Ni": {"a": 0.067, "b": 0.065, "c": 0.081}, "O": {"a": 0.091, "b": 0.085, "c": 0.094}}}, "structure": {"origin_choice": 2, "cell": {"a": 3.633, "b": 10.411, "c": 5.434}, "sites": [["Ca", "2a", 0.25, 0.25, 0.0583], ["Ni", "4e", 0.25, 0.6002, 0.5134], ["O", "2b", 0.25, 0.75, 0.6811], ["O", "4e", 0.25, 0.068, 0.3955], ["O", "4e", 0.25, 0.6792, 0.1881]], "relaxed_in": "r²SCAN+U (U = 2.4 eV on Ni)", "starting_structure": "a calculated one from the Alexandria database"}, "ground_state": {"method": "r²SCAN+U", "program": "dft", "energy_above_hull_meV_per_atom": 124, "magnetic_order": "antiferromagnetic"}, "notes_on_the_results": {"notes": ["No Born charges could be had, so the LO–TO splitting is left out near Γ, and the top of each band of modes may be too low. So may the highest frequency, and any gap between the bands may be too wide or not be real.", "The zone's boundary is listed only where a wave doubles the cell. The softest mode there has 48% of its kinetic energy on Ni, 35% on O and 17% on Ca, and moves the atoms mostly along c.", "The forces are those of its calculated antiferromagnetic order at 0 K.", "Its d or f orbitals are ordered, and how its modes split depends on which of their states the search found.", "The remaining notes are on the crystal's structure and ground state.", "The crystal's relaxation began in space group Cmcm with 16 atoms in the primitive cell, and didn't keep that symmetry."]}, "run_times": {"this_property": ["r²SCAN+U single point, 114 runs (spin-polarised): from 47 s (32 atoms, 128 k-points) to 3.3 min (64 atoms, 64 k-points) on 16 vCPUs (AMD EPYC), summing to 3.7 h.", "PBEsol+U single point, 2 runs (32 atoms, 32 k-points, spin-polarised): 37 to 38 s each on 4 vCPUs (AMD EPYC).", "PBEsol+U single point (32 atoms, 224 k-points, spin-polarised): 41 s on 16 vCPUs (AMD EPYC).", "PBEsol+U search for the lowest filling of the orbitals (32 atoms, 8 k-points, spin-polarised, light settings): 2.9 min on 4 vCPUs (AMD EPYC).", "PBEsol+U relaxation (32 atoms, 96 k-points, spin-polarised, 7 steps): 44 s on 16 vCPUs (AMD EPYC).", "PBEsol+U single point with band energies, 2 runs (32 atoms, 224 k-points, spin-polarised): 35 s (bands at 5 k-points) and 88 s (bands at 156 k-points) on 16 vCPUs (AMD EPYC).", "phonopy, phonon spectrum and thermal properties from given force constants (16 atoms): 2 s on 4 vCPUs (AMD EPYC).", "phonopy, phonon density of states from given force constants (16 atoms): 2 s on 4 vCPUs (AMD EPYC).", "phonopy, phonon dispersion from given force constants (16 atoms): 2 s on 4 vCPUs (AMD EPYC).", "Together these used 60 vCPU-hours."]}}